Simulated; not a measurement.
{"formula": "Ni2NbBO6", "space_group": "Pnma", "property": "lattice thermal conductivity", "of": {"temperature_K": 300}, "method": {"name": "the phonons' Boltzmann equation with three-phonon, four-phonon and isotope scattering but none by spins, and wave-like tunnelling between branches, on forces from r²SCAN+U", "program": "The DFT code, phono3py 4.13 and FourPhonon 1.3, with our own scripts for the force constants", "known_error": "In our test of r²SCAN near 300 K on 44 crystals that are bonded in three dimensions, it lay typically 13% above single crystals' measured values and 50% above polycrystals', and one in ten was off by a factor of 2. None of those was a metal or a magnet, or held hydrogen."}, "notes": ["The conductivity is a mean over directions, for the perfect lattice as it is at 0 K, whether or not that survives to this temperature.", "The force constants were fitted to the forces in 36 randomly displaced supercells, with Born charges found by perturbation theory with PBEsol+U, on the crystal as relaxed in that, with a U of 6.2 eV on Ni.", "The forces are those of the antiferromagnetic state that was calculated, at 0 K. Heat that the spins carry is left out, and so is their scattering of phonons. That scattering would lower the lattice's part, above all where the spins are disordered. In our test at 300 K, MnF₂, MnO and MnTe, and NiO and Fe₂O₃ with a U, came out at 0.7 to 1.4 times their measured conductivities, but Cr₂O₃ at 3.4 times.", "The strongest bonds set the cubic forces' share, which says little of a loosely held atom.", "The carriers' medians are weighted by the heat that each mode carries, and that of the free path needn't be the product of the other two. These medians follow whichever modes still carry the heat, so more scattering can raise them.", "Branches are counted from the lowest at each wavevector.", "The phonons' mesh has 105 wavevectors, and a listed mode's share of the heat is that of all its equivalent wavevectors together. The modes nearest Γ also stand for the longer waves that the mesh misses, so their shares, and those of the lowest frequencies, depend on the mesh.", "Tunnelling between branches is in the conductivity, and is left out of the shares of the heat and of the medians.", "An element's sites are numbered in the order in which the structure lists them.", "The heat capacity and the diffusivity too are the vibrations' alone.", "Wavevectors q are in the reciprocal axes of the conventional cell.", "The remaining notes are on the crystal's structure and ground state.", "In our tests on oxides of divalent Mn or Ni, the gap in r²SCAN with a U was mostly too narrow, by up to 1.8 eV.", "r²SCAN+U can choose the wrong magnetic order, or give one to a crystal that really has none."], "structure": {"cell": {"a": 10.091, "b": 8.633, "c": 4.496}, "sites": [["Ni", "8d", 0.1354, 0.0701, 0.0207], ["Nb", "4c", 0.4195, 0.25, 0.0251], ["B", "4c", 0.2261, 0.25, 0.5909], ["O", "4c", 0.0844, 0.25, 0.7168], ["O", "4c", 0.2271, 0.25, 0.2721], ["O", "8d", 0.0393, 0.5836, 0.7587], ["O", "8d", 0.2081, 0.6158, 0.2404]], "relaxed_in": "r²SCAN+U (U = 2.4 eV on Ni)", "starting_structure": "a measured one from the Crystallography Open Database"}, "values": {"conductivity_W_per_m_K": 9.5, "conductivity_by_axis_W_per_m_K": {"a": 9.4, "b": 8.9, "c": 10}, "isotopically_pure_conductivity_W_per_m_K": 9.7, "conductivity_in_100_nm_grains_W_per_m_K": 5.4, "conductivity_by_axis_within_one_100_nm_grain_W_per_m_K": {"a": 5.3, "b": 5.1, "c": 6.0}, "frequency_below_which_heat_is_carried_in_100_nm_grains_cm-1": {"50%": 94, "90%": 204}, "percent_of_heat_by_the_lowest_three_branches_in_100_nm_grains": 56, "lattice_thermal_diffusivity_mm2_per_s": 3.3, "isochoric_heat_capacity_MJ_per_m3_K": 2.9, "heat_carriers": {"median_free_path_nm": 76, "median_speed_km_per_s": 3.7, "median_lifetime_ps": 17, "percent_of_heat_capacity_that_carries_half_the_heat": 0.53}, "frequency_below_which_heat_is_carried_cm-1": {"50%": 80, "90%": 156}, "percent_of_heat_by_frequency_cm-1": {"0 to 50": 13, "50 to 75": 34, "75 to 100": 30, "100 to 125": 8, "125 to 150": 5, "150 to 175": 4, "175 to 200": 2, "200 to 225": 1, "over 225": 4}, "percent_of_heat_by_branch": {"1": 28, "2": 22, "3": 16, "4": 9, "5": 8, "6": 1, "7 to 120": 15}, "modes_that_carry_the_most_heat": [{"branch": 3, "at": "q = (0, 0, 1/7)", "equivalent_wavevectors": 2, "frequency_cm-1": 82, "speed_km_per_s": 7.3, "lifetime_ps": 27, "percent_of_heat": 6.3}, {"branch": 4, "at": "q = (1/3, 0, 0)", "equivalent_wavevectors": 2, "frequency_cm-1": 84, "speed_km_per_s": 7.1, "lifetime_ps": 23, "percent_of_heat": 5.8}, {"branch": 3, "at": "q = (0, 1/5, 0)", "equivalent_wavevectors": 2, "frequency_cm-1": 55, "speed_km_per_s": 7.0, "lifetime_ps": 32, "percent_of_heat": 4.5}, {"branch": 1, "at": "q = (0, 1/5, 1/7)", "equivalent_wavevectors": 4, "frequency_cm-1": 52, "speed_km_per_s": 3.8, "lifetime_ps": 44, "percent_of_heat": 4.5}, {"branch": 2, "at": "q = (1/3, 0, 1/7)", "equivalent_wavevectors": 4, "frequency_cm-1": 61, "speed_km_per_s": 3.7, "lifetime_ps": 42, "percent_of_heat": 4.4}, {"branch": 1, "at": "q = (1/3, 1/5, 1/7)", "equivalent_wavevectors": 8, "frequency_cm-1": 66, "speed_km_per_s": 3.5, "lifetime_ps": 28, "percent_of_heat": 4.3}, {"branch": 5, "at": "q = (1/3, 1/5, 0)", "equivalent_wavevectors": 4, "frequency_cm-1": 98, "speed_km_per_s": 6.5, "lifetime_ps": 12, "percent_of_heat": 3.7}, {"branch": 1, "at": "q = (0, 1/5, 0)", "equivalent_wavevectors": 2, "frequency_cm-1": 29, "speed_km_per_s": 3.7, "lifetime_ps": 83, "percent_of_heat": 3.3}], "heat_capacity_weighted_anharmonic_linewidth_percent_of_frequency": 1.4, "cubic_forces_at_classical_thermal_displacements_percent_of_harmonic": 13, "four_phonon_percent_of_heat_carrying_phonons_scattering": 3, "tunnelling_percent_of_conductivity": 5}, "ground_state": {"method": "r²SCAN+U", "program": "dft", "energy_above_hull_meV_per_atom": 0, "magnetic_order": "antiferromagnetic"}, "notes_on_the_results": {"notes": ["The conductivity would be 3% higher without four-phonon scattering, and unchanged in the relaxation-time approximation.", "Our own correction for the longest sound waves, which phono3py's mesh samples poorly, gives 22% of the conductivity.", "The grains' walls are taken to scatter every phonon. The conductivity in grains includes 0.46 W/(m K) of tunnelling, which was calculated again with the walls' scattering added to the modes' widths. The values by axis within one grain include tunnelling.", "Tunnelling isn't calculated again for the mean values without four-phonon scattering and with one isotope of each element, but is held at 0.46 W/(m K).", "By the fitted force constants, the lowest optical mode at Γ is 106 cm⁻¹, moving the atoms mostly along b, with 46% of its kinetic energy on Ni, 29% on O (14% on O4) and 20% on Nb; and the lowest mode of the waves that double the cell, at q = (1/2, 0, 0), is 60 cm⁻¹, moving the atoms mostly along b, with 38% of its kinetic energy on Ni, 30% on Nb and 28% on O. A mode can be low because its atoms are heavy, so these shares needn't show which atom is held most loosely.", "A separate calculation of its harmonic spectrum, by frozen waves, found no imaginary mode at its own wavevectors."]}, "run_times": {"this_property": ["Drawing of randomly displaced supercells: 3 s on 4 vCPUs (Intel Xeon).", "r²SCAN+U single point, 40 runs (spin-polarised): from 19 s (200 atoms, 1 k-point) to 98 s (200 atoms, 4 k-points) on 16 vCPUs (AMD EPYC), summing to 36 min.", "PBEsol+U single point, 2 runs (40 atoms, spin-polarised): 18 s (45 k-points) and 33 s (108 k-points) on 16 vCPUs (AMD EPYC).", "PBEsol+U relaxation (40 atoms, 45 k-points, spin-polarised, 6 steps): 30 s on 16 vCPUs (AMD EPYC).", "PBEsol+U single point with band energies, 3 runs (40 atoms, 108 k-points, spin-polarised): from 40 s (bands at 20 k-points) to 54 s (bands at 70 k-points) on 16 vCPUs (AMD EPYC), summing to 2.3 min.", "PBEsol+U DFPT permittivity and Born charges with their ground state (40 atoms, 45 k-points, further k-points of its own for the field's response, spin-polarised): 2.3 min on 16 vCPUs (AMD EPYC).", "phono3py and FourPhonon, phonon Boltzmann transport with three-phonon scattering and randomly sampled four-phonon processes, after a fit of force constants to given forces (40 atoms, 105 three-phonon q-points): 16 min on 16 vCPUs (AMD EPYC).", "Together these used 15 vCPU-hours."]}}